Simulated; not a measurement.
{"formula": "Sr3Pd4In4", "space_group": "Immm", "property": "Bader charges", "method": {"name": "r²SCAN, with Bader's analysis of the density", "program": "our DFT code", "known_error": "In our tests on over 100 crystals, our DFT code's and VASP's mean charges of an element differed by 0.01 e in the median, and by about 0.3 e at most, in perchlorates, where our DFT code's match a calculation with all the electrons."}, "notes": ["Sites are numbered by element in the order of the structure's list, and are given only where an element's atoms differ by 0.05 e or more.", "A Bader charge is not an oxidation state: in a salt it's usually smaller, and in an alloy it also counts how the atoms share the space.", "Our own script averages the atoms' charges, and gives any maximum of the density on a bond between two like atoms of a non-metal or metalloid to those atoms.", "Electrons between the atoms, as in an electride, count as an atom's unless the density has a maximum there."], "structure": {"cell": {"a": 4.426, "b": 7.906, "c": 15.041}, "sites": [["Sr", "2a", 0, 0, 0], ["Sr", "4j", 0.5, 0, 0.3807], ["Pd", "4h", 0, 0.1923, 0.5], ["Pd", "4i", 0, 0, 0.2185], ["In", "8l", 0, 0.3038, 0.3265]], "relaxed_in": "r²SCAN", "starting_structure": "a calculated one from the Alexandria database"}, "values": {"mean_charges_e": {"Sr": 1.36, "Pd": -1.08, "In": 0.06}, "charges_of_unlike_sites_e": {"Sr1": 1.41, "Sr2": 1.34, "Pd1": -1.14, "Pd2": -1.03}, "mean_basin_volumes_Å3": {"Sr": 19.3, "Pd": 27.3, "In": 24.0}}, "ground_state": {"method": "r²SCAN", "program": "our DFT code", "energy_above_hull_meV_per_atom": 13, "magnetic_order": "none"}, "run_times": {"this_property": ["Our DFT code, r²SCAN single point with Bader charges (11 atoms, 384 k-points): 11 s on 16 vCPUs (AMD EPYC)."]}}